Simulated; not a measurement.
{"film": "amorphous In–Ga–Zn oxide (In:Ga:Zn = 10:1:1)", "defect": "an oxygen vacancy", "method": "Plane-wave PAW DFT in VASP 6.6.1, with the potentials In_d, Ga_d_GW, Zn, O and H, at 450 eV, in a periodic amorphous cell of about 72 metal atoms, made self-consistent at the one k-point (¼, ¼, ¼). Each run begins with a rough one in PBEsol, which in a charged cell gives a BRMIX warning, as it starts from neutral atoms. Every run is a single point at a structure that r²SCAN relaxed in our DFT code, in a cell that a learned potential had quenched. A defect's structure is a minimum from a search about one site. It needn't be the lowest there, nor its charge the stable one. The cell has one defect for about 100 O, and a uniform background cancels any charge. Its O are matched to the perfect film's by the least movement, which also names any vacant site, and a distance from the defect is from the nearest of that site and its H. r²SCAN and LAK are meta-GGAs, and HSE06 is a screened hybrid. A shift is a core electron's binding energy, as XPS sees it, less its element's mean in the perfect cell. An initial-state shift has no hole, and is that of the depth of r²SCAN's 1s level, for the metals too. A shift with the hole comes from the cost in total energy of taking an electron from one atom's O 1s, In 3d, Ga 2p or Zn 2p shell and out of the cell, while the valence electrons relax, without spin, and the atoms and the other core electrons are held. That cost less the 1s level's depth is set against its mean over eight O, or two atoms of that metal, drawn at random from the perfect cell, and the difference is added to the initial-state shift. A defect's cell is aligned with the perfect one on the levels of the half of the atoms that lie furthest from the defect. The atoms described are any hydroxyl's O, the nearest metal to any H on metal and, where electrons are trapped, the nearby metal or pair of metals whose spheres gain most s electrons in r²SCAN. Beside an H, those must also match the metals that hold the electrons in our DFT code. If that leaves no O or no metal, the most changed one is added, which is that within 4 Å whose 1s level the defect moves most, up or down. In, Ga and Zn count as bonded to O within 2.65, 2.35 and 2.5 Å, and to H within 2.45, 2.2 and 2.25, and H to O within 1.3. Sites with no such form, which can be most of them, give no value. Two sites that lead to one form count once, and a quantity is over those that have it in all its methods.", "film's_making": "The film is modelled by 7 cubic, periodic and stoichiometric cells of 177 atoms, with no surface and no hydrogen of their own. A learned potential cooled each from a melt, at 30 K/ps from 1,900 to 700 K, at no pressure. Most compositions were cooled more slowly, but those like this one then tend to crystallise. 1 more of this film's cells was dropped for beginning to crystallise. r²SCAN relaxed the cells to zero pressure, though a cube keeps a shear stress of about 1 GPa, and aged them: it put a vacancy (neutral, and +2) or a proton at each O, or a hydride beside each metal atom, relaxed, undid that and relaxed again, and kept any form that was over 0.04 eV lower with no O–O or metal–metal bond. A wider search can still find lower ones. A sputtered or ALD film isn't made so, and its structure may differ.", "known_errors": "An initial-state shift can have the wrong sign beside a defect: in our first 450 or so defects, r²SCAN's hole added 0.4 to 1.0 eV at a hydroxyl, and took 0.3 to 1.0 eV from a metal with trapped electrons, 0.2 ± 0.1 from a hydride's metal and 0.1 ± 0.2 from an O beside a vacancy. Beside a charged defect that was alone, with no free carriers, the shifts would be roughly 0.2 eV higher for each positive charge and lower for each negative one, which can be 100% of them, and that isn't added. The few drawn atoms leave the zero of the shifts with a hole unsure by about 0.04 eV, or 8% of a shift of 0.5 eV. In five defects' cells, a cutoff of 600 eV or four k-points moved r²SCAN's shifts by at most 0.01 eV, or 2% of their mean size. Between gases, such shifts were within about 5% of those of PySCF with all electrons, though each metal had only two or three gases. No larger cell was tried, and no second code has repeated a film.", "lab_check": "Against hydroxyls' measured O 1s shifts in eight crystalline hydroxides and oxyhydroxides, r²SCAN's were 14% (0.16 eV) off on average, mostly too small, which passes our bar of 25%. LAK's and HSE06's were 12% off. In amorphous InGaZnO₄, ZnGa₂O₄ and ZnAl₂O₄, seven separations of O 1s from a metal's line, less the same in that metal's own oxide, were 92% (0.23 eV) off in r²SCAN, which misses that bar, though the sources themselves scatter by 0.1 to 0.3 eV. The shifts of metal–metal bonds in GaSe and InSe had the right sign and were 33% too small, but are too few for a test. No shift at a vacancy or a hydride was checked.", "summary_of": "XPS shifts", "density_g/cm³": 6.57, "cells": 7, "the Ga 2p shift of a metal with a share of the trapped electrons at charge 0, with the hole, in eV": {"values": 7, "how_many_of_those_are_of_a_form_that": {"is shallow in r²SCAN, and may ionise in a larger cell": 2, "leaves a lasting rearrangement of the film": 1, "relaxes to another structure in HSE06": 1}, "standard_deviation": {"r²SCAN": 0.36, "HSE06": 0.4}, "least": {"r²SCAN": -0.77, "LAK": -0.85, "HSE06": -0.85}, "most": {"r²SCAN": 0.14, "LAK": 0.14, "HSE06": 0.16}}, "the In 3d shift of a metal with a share of the trapped electrons at charge 0, with the hole, in eV": {"values": 42, "how_many_of_those_are_of_a_form_that": {"is shallow in r²SCAN, and may ionise in a larger cell": 18, "leaves a lasting rearrangement of the film": 6, "lies over another that a wider search found at its site": 2}, "mean": {"r²SCAN": -0.26, "LAK": -0.29, "HSE06": -0.32}, "standard_deviation": {"r²SCAN": 0.24, "LAK": 0.26, "HSE06": 0.27}, "least": {"r²SCAN": -0.82, "LAK": -0.88, "HSE06": -0.92}, "most": {"r²SCAN": 0.29, "LAK": 0.29, "HSE06": 0.26}, "mean_by_the_atom's_neighbours,_or_for_a_hydroxyl's_H_by_its_O's": {"3 O (7 values)": {"r²SCAN": -0.13, "LAK": -0.15, "HSE06": -0.14}, "4 O (24 values)": {"r²SCAN": -0.3, "LAK": -0.34, "HSE06": -0.37}, "5 O (11 values)": {"r²SCAN": -0.25, "LAK": -0.28, "HSE06": -0.32}}}, "the In 3d shift of the most changed metal within 4 Å at charge +2, with the hole, in eV": {"values": 26, "how_many_of_those_are_of_a_form_that": {"lies over another that a wider search found at its site": 4, "leaves a lasting rearrangement of the film": 6, "relaxes to another structure in HSE06": 1}, "mean": {"r²SCAN": 0.35, "LAK": 0.35, "HSE06": 0.38}, "standard_deviation": {"r²SCAN": 0.29, "LAK": 0.3, "HSE06": 0.31}, "least": {"r²SCAN": -0.19, "LAK": -0.2, "HSE06": -0.22}, "most": {"r²SCAN": 0.96, "LAK": 1.01, "HSE06": 0.98}, "mean_by_the_atom's_neighbours,_or_for_a_hydroxyl's_H_by_its_O's": {"4 O (5 values)": {"r²SCAN": 0.54, "LAK": 0.53, "HSE06": 0.62}, "5 O (19 values)": {"r²SCAN": 0.29, "LAK": 0.3, "HSE06": 0.32}}}, "the O 1s shift of the most changed O within 4 Å at charge +2, with the hole, in eV": {"values": 33, "how_many_of_those_are_of_a_form_that": {"lies over another that a wider search found at its site": 7, "leaves a lasting rearrangement of the film": 9, "relaxes to another structure in HSE06": 2}, "mean": {"r²SCAN": 0.28, "LAK": 0.3, "HSE06": 0.29}, "standard_deviation": {"r²SCAN": 0.41, "HSE06": 0.44}, "least": {"r²SCAN": -1.05, "LAK": -1.03, "HSE06": -1.12}, "most": {"r²SCAN": 1.12, "LAK": 1.16, "HSE06": 1.19}, "mean_by_the_atom's_neighbours,_or_for_a_hydroxyl's_H_by_its_O's": {"In2GaZn (3 values)": {"r²SCAN": 0.44, "LAK": 0.45, "HSE06": 0.44}, "In3 (6 values)": {"r²SCAN": 0.09, "LAK": 0.11, "HSE06": 0.11}, "In3Zn (8 values)": {"r²SCAN": 0.36, "LAK": 0.36, "HSE06": 0.36}, "In4 (10 values)": {"r²SCAN": 0.28, "LAK": 0.29, "HSE06": 0.3}}}, "the O 1s shift of the most changed O within 4 Å at charge 0, with the hole, in eV": {"values": 26, "how_many_of_those_are_of_a_form_that": {"is shallow in r²SCAN, and may ionise in a larger cell": 11, "leaves a lasting rearrangement of the film": 4, "lies over another that a wider search found at its site": 1, "relaxes to another structure in HSE06": 1}, "mean": {"r²SCAN": 0.06, "LAK": 0.03, "HSE06": 0.03}, "standard_deviation": {"r²SCAN": 0.36, "LAK": 0.37, "HSE06": 0.38}, "least": {"r²SCAN": -0.57, "LAK": -0.61, "HSE06": -0.61}, "most": {"r²SCAN": 0.66, "LAK": 0.63, "HSE06": 0.68}, "mean_by_the_atom's_neighbours,_or_for_a_hydroxyl's_H_by_its_O's": {"In2Ga (4 values)": {"r²SCAN": 0.2, "LAK": 0.17, "HSE06": 0.16}, "In3 (6 values)": {"r²SCAN": -0.19, "LAK": -0.21, "HSE06": -0.22}, "In4 (8 values)": {"r²SCAN": -0.02, "LAK": -0.05, "HSE06": -0.04}}}, "the Zn 2p shift of the most changed metal within 4 Å at charge +2, with the hole, in eV": {"values": 5, "how_many_of_those_are_of_a_form_that": {"leaves a lasting rearrangement of the film": 2, "lies over another that a wider search found at its site": 2, "relaxes to another structure in HSE06": 1}, "mean": {"r²SCAN": 0.37, "HSE06": 0.4}, "standard_deviation": {"r²SCAN": 0.24, "LAK": 0.25, "HSE06": 0.27}, "least": {"r²SCAN": 0.04, "LAK": 0.05, "HSE06": 0.03}, "most": {"r²SCAN": 0.63, "LAK": 0.67, "HSE06": 0.69}}, "the change from the perfect film in the mean initial-state shift of the O within 4 Å of the defect at charge +2, in eV": {"values": 33, "how_many_of_those_are_of_a_form_that": {"lies over another that a wider search found at its site": 7, "leaves a lasting rearrangement of the film": 9, "relaxes to another structure in HSE06": 2}, "mean": {"r²SCAN": 0.15}, "standard_deviation": {"r²SCAN": 0.11}, "least": {"r²SCAN": -0.07}, "most": {"r²SCAN": 0.41}}, "the change from the perfect film in the mean initial-state shift of the O within 4 Å of the defect at charge 0, in eV": {"values": 26, "how_many_of_those_are_of_a_form_that": {"is shallow in r²SCAN, and may ionise in a larger cell": 11, "leaves a lasting rearrangement of the film": 4, "lies over another that a wider search found at its site": 1, "relaxes to another structure in HSE06": 1}, "mean": {"r²SCAN": 0.04}, "standard_deviation": {"r²SCAN": 0.06}, "least": {"r²SCAN": -0.07}, "most": {"r²SCAN": 0.17}}, "the change from the perfect film in the number of the cell's O with an initial-state shift of over +0.8 eV at charge +2": {"values": 33, "how_many_of_those_are_of_a_form_that": {"lies over another that a wider search found at its site": 7, "leaves a lasting rearrangement of the film": 9, "relaxes to another structure in HSE06": 2}, "mean": {"r²SCAN": 0.36}, "standard_deviation": {"r²SCAN": 0.96}, "least": {"r²SCAN": -1.0}, "most": {"r²SCAN": 2.0}}, "the change from the perfect film in the number of the cell's O with an initial-state shift of over +0.8 eV at charge 0": {"values": 26, "how_many_of_those_are_of_a_form_that": {"is shallow in r²SCAN, and may ionise in a larger cell": 11, "leaves a lasting rearrangement of the film": 4, "lies over another that a wider search found at its site": 1, "relaxes to another structure in HSE06": 1}, "mean": {"r²SCAN": -0.08}, "standard_deviation": {"r²SCAN": 0.69}, "least": {"r²SCAN": -1.0}, "most": {"r²SCAN": 2.0}}}